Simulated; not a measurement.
{"formula": "C10H10Cl2CoN2O2", "space_group": "C2/c", "property": "electric field gradients and quadrupole couplings", "method": {"name": "r²SCAN+rVV10", "program": "dft", "known_error": "In our tests on 74 crystals, none a known magnet or with a U, 83 quadrupole couplings lay typically 10% from the measured ones, but small ones can be far off, and in four salts with nearly degenerate d orbitals Fe's Mössbauer splittings were mostly 1.6 to 3 times too large."}, "notes": ["The gradients are for atoms at rest. Vzz is the tensor's principal value of largest size. A coupling is the size of eQVzz/h, for the isotope's tabulated quadrupole moment Q (Stone, IAEA, INDC(NDS)-0833, 2021). A site's number counts its element's sites in the structure's order.", "The gradients are those of the magnetic state, whose order, uneven filling of the orbitals or slight distortion can give a site a gradient or an asymmetry that the structure's symmetry forbids. Where it makes a site's atoms differ, the largest is given. An NQR line leaves out the hyperfine field of that order, which would split it.", "Our tests had no ²H, and no ¹⁴N in a molecule. Where water or a CH₃, NH₃ or NH₄ group turns, a measured coupling is an average, and can be far smaller.", "The remaining notes are on the crystal's structure and ground state.", "Without a U, the gap in r²SCAN+rVV10 of a compound with moments on an open d shell can be several times too narrow.", "r²SCAN+rVV10 can choose the wrong magnetic order, or give one to a crystal that really has none."], "caution": "Some of these results are doubtful; see the notes after them.", "structure": {"cell": {"a": 12.905, "b": 11.083, "c": 8.557, "beta": 108.27}, "sites": [["N", "8f", 0.1726, 0.2165, 0.2425], ["H", "8f", 0.0823, 0.3738, 0.5053], ["H", "8f", 0.1002, -0.0122, 0.4382], ["H", "8f", 0.1559, 0.4002, 0.2727], ["H", "8f", 0.1829, 0.0316, 0.218], ["H", "8f", 0.204, 0.2311, 0.1487], ["Co", "4e", 0, 0.7307, 0.25], ["C", "8f", 0.0875, 0.1769, 0.4976], ["C", "8f", 0.1036, 0.2954, 0.4459], ["C", "8f", 0.1159, 0.0798, 0.4101], ["C", "8f", 0.1449, 0.3118, 0.3188], ["C", "8f", 0.159, 0.1022, 0.2867], ["O", "8f", 0.0494, 0.155, 0.6168], ["Cl", "8f", 0.1401, 0.3795, 0.9118]], "relaxed_in": "r²SCAN+rVV10", "starting_structure": "a measured one from the Crystallography Open Database"}, "values": {"sites": {"N": {"Vzz_1e21_V_per_m2": -3.58, "asymmetry": 0.47, "isotope": "14N", "quadrupole_coupling_size_MHz": 1.77, "highest_NQR_line_MHz": 1.54}, "H1": {"Vzz_1e21_V_per_m2": 2.84, "asymmetry": 0.08, "isotope": "2H", "quadrupole_coupling_size_MHz": 0.196, "highest_NQR_line_MHz": 0.151}, "H2": {"Vzz_1e21_V_per_m2": 2.87, "asymmetry": 0.08, "isotope": "2H", "quadrupole_coupling_size_MHz": 0.198, "highest_NQR_line_MHz": 0.152}, "H3": {"Vzz_1e21_V_per_m2": 2.8, "asymmetry": 0.06, "isotope": "2H", "quadrupole_coupling_size_MHz": 0.193, "highest_NQR_line_MHz": 0.148}, "H4": {"Vzz_1e21_V_per_m2": 2.87, "asymmetry": 0.07, "isotope": "2H", "quadrupole_coupling_size_MHz": 0.199, "highest_NQR_line_MHz": 0.153}, "H5": {"Vzz_1e21_V_per_m2": 3.22, "asymmetry": 0.16, "isotope": "2H", "quadrupole_coupling_size_MHz": 0.222, "highest_NQR_line_MHz": 0.175}, "Co": {"Vzz_1e21_V_per_m2": -1.51, "asymmetry": 0.52, "isotope": "59Co", "quadrupole_coupling_size_MHz": 15.4, "highest_NQR_line_MHz": 3.2}, "C1": {"Vzz_1e21_V_per_m2": 3.48, "asymmetry": 0.83}, "C2": {"Vzz_1e21_V_per_m2": 1.97, "asymmetry": 0.18}, "C3": {"Vzz_1e21_V_per_m2": 2.18, "asymmetry": 0.23}, "C4": {"Vzz_1e21_V_per_m2": -3.31, "asymmetry": 0.67}, "C5": {"Vzz_1e21_V_per_m2": -3.23, "asymmetry": 0.62}, "O": {"Vzz_1e21_V_per_m2": 12.0, "asymmetry": 0.83, "isotope": "17O", "quadrupole_coupling_size_MHz": 7.45, "highest_NQR_line_MHz": 2.03}, "Cl": {"Vzz_1e21_V_per_m2": 8.61, "asymmetry": 0.11, "Vzz_axis": "towards a neighbouring Co", "isotope": "35Cl", "quadrupole_coupling_size_MHz": 17.0, "highest_NQR_line_MHz": 8.52}}}, "ground_state": {"method": "r²SCAN+rVV10", "program": "dft", "energy_above_hull_meV_per_atom": 202, "magnetic_order": "ferromagnetic", "kind_of_order_is_decided_in_this_method": false}, "notes_on_the_results": {"notes": ["Among the atoms of Cl, Vzz lies along 2 different directions.", "By Löwdin's projections, Cl's p orbital along the axis of Vzz holds 1.80 electrons, and the two across it 1.94 each on average. These counts move charge from anions to cations, so they compare only between sites with like neighbours, and to about 0.03 electron. In our tests an imbalance of under 0.2 electron followed the gradient poorly.", "Where the asymmetry is near 1, Vzz's sign and axis say little.", "The remaining notes are on the crystal's structure and ground state.", "Its volume ends 6% smaller than in the measured structure from which it began. The calculation leaves out thermal and zero-point expansion.", "The magnetic order is undecided, since the lowest states are too close to rank with confidence."]}, "run_times": {"this_property": ["r²SCAN+rVV10 single point with electric field gradients (54 atoms, 75 k-points, spin-polarised): 59 s on 16 vCPUs (Intel Xeon).", "r²SCAN+rVV10 single point (54 atoms, 75 k-points, spin-polarised): 64 s on 16 vCPUs (AMD EPYC).", "Together these used 33 vCPU-minutes."]}}